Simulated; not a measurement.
{"formula": "AgAlI4", "space_group": "I-4", "property": "refractive index and optical absorption", "method": {"name": "r²SCAN+rVV10 by independent particles, moved to HSE06's gap, without excitons, local fields, phonons or spin–orbit coupling", "program": "dft", "known_error": "In our tests on 54 crystals with direct gaps over 1.2 eV, it missed the refractive index measured below the gap by 3% on average, while Abbe numbers were about a quarter too high, and absorption near the edge was often only half the measured."}, "notes": ["The onsets rest on HSE06's gap, which is too narrow in such halides, and leave out excitons, which lower a real edge and so take back part of that error. In our tests on five, that gap lay from 1.5 eV under the measured edge of absorption to 0.3 above it.", "The remaining notes are on the crystal's structure and ground state.", "r²SCAN+rVV10 puts Cu's and Ag's filled d levels too high, so such a compound's gap is typically 1 to 2 eV too narrow, and can close.", "With spin–orbit coupling a gap in r²SCAN+rVV10 is usually too narrow, so it needn't be nearer the real one than the gap without."], "caution": "Some of these results are doubtful; see the notes after them.", "structure": {"cell": {"a": 6.29, "c": 11.651}, "sites": [["Ag", "2a", 0, 0, 0], ["Al", "2c", 0, 0.5, 0.25], ["I", "8g", 0.2199, 0.2424, 0.3711]], "relaxed_in": "r²SCAN+rVV10", "starting_structure": "a calculated one, made by putting other elements into a structure from the Materials Project or the Crystallography Open Database and relaxing it with the learned potential PET-OMat"}, "values": {"refractive_index_at_long_wavelengths": 2.04, "electronic_permittivity": 4.17, "refractive_index_at_589_nm": 2.11, "refractive_index_at_589_nm_by_polarisation": {"across c": 2.12, "along c": 2.11}, "birefringence_at_long_wavelengths": 0.01, "birefringence_at_589_nm": 0.009, "abbe_number": 21, "onset_of_direct_absorption_at_1_per_μm_eV": 4.14, "onset_above_band_gap_eV": 0.03, "onset_of_direct_absorption_at_10_per_μm_eV": 4.61, "direct_absorption_at_589_nm_per_μm": 0, "efficiency_of_an_ideal_solar_cell_0.5_μm_thick_by_direct_absorption_percent": 0.0}, "ground_state": {"method": "r²SCAN+rVV10", "program": "dft", "energy_above_hull_meV_per_atom": 0, "magnetic_order": "none"}, "notes_on_the_results": {"notes": ["Every transition is moved up by 0.58 eV, which makes the least direct gap 4.11 eV, as in HSE06. That is also its band gap.", "The transition across r²SCAN+rVV10's least direct gap, at Γ, is allowed: its Kane energy 2|p|²/m is 4.54 eV, as a mean over polarisations (6.8 across c and 0.00 along c). That is summed over the 2 transitions within about 0.03 eV of the lowest. Another strong transition lies only 0.03 eV higher, and isn't counted.", "The polarisations' onsets lie close together: their spread, from where one reaches 1 per μm to where all do, is 0.03 eV.", "Up to 11 eV, the mean ε₂, smoothed by 0.1 eV, has peaks of 5.6 at 5.4 eV, 6.4 at 6.5 eV and 8.2 at 8.1 eV.", "Spin–orbit coupling, which is left out, narrows the least direct gap by 0.33 eV, and may move the onsets by as much."]}, "run_times": {"this_property": ["HSE06 single point with band energies (6 atoms, 3×3×3 k-mesh, bands at 5 k-points): 16 s on 16 vCPUs (Intel Xeon).", "r²SCAN+rVV10 single point with independent-particle optics (6 atoms, 75 k-points, 85 bands, k·p interpolation between the k-points): 37 s on 4 vCPUs (Intel Xeon).", "r²SCAN+rVV10 single point with independent-particle optics (6 atoms, 75 k-points, 1 k-point for the optics, 19 empty bands): 36 s on 4 vCPUs (Intel Xeon).", "Together these used 9.1 vCPU-minutes."]}}